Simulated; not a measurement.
{"formula": "FeNi6Cu", "space_group": "P4/mmm", "property": "magnetic ground state among collinear orders", "method": {"name": "r²SCAN", "program": "dft", "known_error": "On metals of V to Ni other than oxides and halides in our tests, it told rightly whether a magnet has a net moment or is an antiferromagnet in 82 of 96, made strong magnets' net moments 14% too large on average, and gave moments to 13 of 22 that have no magnetic order. Its competing phases and elements may have used any of our builds. Put on one zero, their energies agreed within 0.13 meV per atom in nine of ten, but about one magnetic run in fifty ended in another state."}, "notes": ["The moments are spins alone, and a site's is that within a sphere whose radius is about 0.4 of its atom's shortest bond.", "A label such as Ni1 counts that element's sites, in the structure's order.", "Moments that are too large can reverse the polarisation's sign, as they do in iron.", "r²SCAN puts the magnetic metals Cr, Fe and Co too low in energy beside many of their compounds, so one that has been made can seem unstable, most of all where that element is among its competing phases.", "In our tests r²SCAN made most magnetic metals' net moments too large, a few by over half. A weak moment can be several times too large, and even a large one may not be real."], "caution": "Some of these results are doubtful; see the notes after them.", "values": {"magnetic_order": "ferromagnetic", "kind_of_order_is_decided_in_this_method": true, "net_moment_μB_per_formula_unit": 6.83, "magnetisation_T": 0.92, "site_moments_μB": {"Fe": 3.12, "Ni1": 0.75, "Ni2": 0.68, "Ni3": 0.7}, "spin_polarisation_at_fermi_level_percent": -60, "list_of_orders": [{"order": "parallel spins", "energy_meV_per_magnetic_atom": 0}, {"order": "spins opposed in none of the Fe–Fe pairs at 3.51 Å and half at 6.99 Å", "energy_meV_per_magnetic_atom": 9.8}, {"order": "spins opposed in none of the Fe–Fe pairs at 3.51 Å and all at 6.99 Å", "energy_meV_per_magnetic_atom": 23}, {"order": "spins opposed in half of the Fe–Fe pairs at 3.51 Å and none at 6.99 Å", "energy_meV_per_magnetic_atom": 67}, {"order": "spins opposed in all of the Fe–Fe pairs at 3.51 Å and none at 6.99 Å", "energy_meV_per_magnetic_atom": 82}]}, "structure": {"cell": {"a": 3.507, "c": 6.996}, "sites": [["Fe", "1a", 0, 0, 0], ["Ni", "1c", 0.5, 0.5, 0], ["Ni", "1d", 0.5, 0.5, 0.5], ["Ni", "4i", 0, 0.5, 0.248], ["Cu", "1b", 0, 0, 0.5]], "relaxed_in": "r²SCAN", "starting_structure": "a calculated one from the Alexandria database"}, "ground_state": {"method": "r²SCAN", "program": "dft", "energy_above_hull_meV_per_atom": 24}, "notes_on_the_results": {"notes": ["By their coarse meshes of k-points, the list's energies can be several meV off.", "The polarisation is averaged over about 0.1 eV, and is negative since it favours the minority spin.", "This is the lowest state found from nine collinear starts. The list's distances and energies, per Fe or Ni atom, are from rougher runs with fewer k-points, on the structure relaxed from parallel spins. With the two compared states relaxed and with the full k-points, the best other state of short period (spins opposed in none of the pairs at 3.51 Å and all at 6.99 Å) lies 22 meV per Fe or Ni atom higher. An order that turns over less often, as with two layers up and two down, or unevenly, as with one spin in four, lies closer to parallel spins, at +9.8 meV per Fe or Ni atom in the rougher runs, but isn't counted as the best other state. The list leaves out further states, from +67 up."]}}